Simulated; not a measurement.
{"material": "amorphous Ca₅₉Zr₂₀Ti₁₆P₅", "nominal_atomic_percent": {"Ca": 59.0, "P": 5.0, "Ti": 16.0, "Zr": 20.0}, "how_its_cells_were_made": "The learned potential PET-MAD-S 1.6 cooled 6 melts of about 100 atoms (starting temperature 1900 to 2400 K) at 21 to 26 K/ps, with its pressure corrected to DFT's, to 45% of their starting temperature, and then to 300 K in a few ps. VASP, in r²SCAN at one k-point, without spin, then relaxed each glass's atoms and volume at 0 K. So fast a quench leaves more disorder than a real glass has, and the composition may really crystallise or unmix.", "caution": "Some of these results are doubtful; see the notes after them.", "cell": "Number 3 of 6. One cell's values scatter about the glass's.", "atoms_in_the_cell": {"Ca": 58, "P": 4, "Ti": 16, "Zr": 20}, "structure": {"method": "A learned potential's quench, relaxed in r²SCAN by VASP.", "cubic_cell_side_angstrom": 14.82, "positions_angstrom": {"Ca": [[8.33, 8.13, 12.7], [14.54, 6.57, 14.36], [8.02, 3.16, 8.94], [3.86, 4.15, 8.78], [7.81, 14.4, 7.02], [1.11, 6.07, 6.3], [7.49, 9.61, 8.75], [11.74, 6.23, 11.62], [8.34, 4.35, 13.63], [4.36, 11.55, 8.07], [11.73, 9.38, 4.82], [1.89, 1.54, 10.81], [3.88, 8.96, 12.02], [2.33, 5.41, 12.12], [9.85, 13.23, 10.28], [12.44, 11.6, 1.69], [1.05, 0.42, 3.22], [1.72, 11.89, 2.75], [13.94, 2.86, 13.15], [6.3, 11.67, 11.89], [11.27, 14.58, 13.59], [12.68, 7.54, 7.83], [13.44, 11.57, 8.69], [1.27, 14.34, 7.57], [0.46, 8.37, 2.83], [11.38, 0.65, 7.66], [13.42, 13.06, 5.08], [10.14, 14.5, 4.44], [1.04, 10.1, 6.3], [11.22, 8.16, 0.58], [7.82, 0.67, 12.35], [0.22, 3.86, 2.07], [10.96, 3.02, 3.92], [14.08, 2.4, 5.73], [13.55, 14.67, 10.67], [6.11, 2.48, 6.22], [14.31, 4.08, 9.34], [5.11, 3.12, 12.29], [4.16, 14.28, 12.95], [2.28, 1.83, 14.56], [12.59, 0.67, 1.82], [9.46, 11.4, 13.64], [1.26, 10.1, 14.3], [0.42, 13.73, 14.28], [10.75, 9.51, 10.19], [10.92, 2.62, 11.06], [5.02, 0.25, 9.33], [6.38, 6.33, 10.43], [11.02, 4.2, 7.24], [11.39, 4.34, 0.57], [4.22, 14.13, 5.17], [0.23, 8.38, 10.63], [10.16, 11.66, 6.9], [3.58, 7.9, 8.33], [1.86, 12.15, 10.9], [12.89, 5.96, 4.25], [2.75, 2.82, 5.62], [12.98, 11.1, 12.55]], "P": [[10.12, 8.85, 7.41], [9.08, 2.13, 6.02], [6.35, 4.84, 0.94], [5.46, 1.48, 3.49]], "Ti": [[8.37, 4.43, 5.03], [3.46, 2.51, 2.56], [3.77, 9.6, 2.13], [8.96, 11.48, 3.77], [9.08, 8.87, 2.99], [4.12, 10.68, 4.78], [9.63, 6.79, 5.85], [5.12, 12.03, 2.79], [5.07, 6.95, 2.16], [8.44, 3.98, 2.17], [6.29, 9.35, 3.4], [5.77, 8.74, 6.09], [8.35, 9.28, 5.52], [7.31, 6.94, 4.27], [9.86, 6.2, 3.22], [7.91, 1.99, 3.65]], "Zr": [[7.15, 6.21, 7.12], [4.36, 11.66, 0.09], [6.13, 2.13, 0.99], [5.69, 8.99, 0.08], [4.16, 14.54, 1.75], [5.38, 6.33, 13.85], [6.76, 13.71, 0.15], [3.48, 8.12, 4.58], [5.76, 4.19, 3.41], [7.05, 14.12, 3.09], [7.82, 6.98, 1.32], [8.97, 1.29, 0.96], [9.46, 6.7, 8.78], [2.98, 7.42, 0.43], [4.72, 5.87, 5.67], [2.78, 5.49, 3.26], [7.46, 11.02, 1.41], [9.48, 13.31, 1.49], [3.7, 4.54, 0.67], [6.67, 11.56, 5.38]]}}, "density": {"method": "The volume that VASP's r²SCAN gave after the learned potential's quench.", "known_error": "Against 31 measured amorphous metals it was 3% high on average, and its root-mean-square error in a change was 9%.", "g_per_cm3": 2.57}, "resistivity": {"method": "Calculated by the Kubo–Greenwood formula, in r²SCAN without spin, by our plane-wave PAW DFT code, at 500 eV on a shifted 3×3×3 mesh. The formula's delta function is broadened to a half-width of 0.1 eV at 1/e of its height. The conductivity is averaged over the axes. The structure is VASP's relaxed one, with no thermal motion, so the temperature enters only by the Fermi function. Spin–orbit coupling, localisation beyond the cell, and a real sample's impurities, voids and surfaces are left out.", "known_error": "It narrowly missed our bar on 93 measured amorphous metals with under 40% of Mn, Fe and Co. It was about 10% low on average, and the root-mean-square error of the logarithm was 26% (32% among films), against 53% for one constant. By a split made afterwards, the 71 that are based on transition metals give 21% against 28%, with 83% of clearly different pairs in the right order, where our bar is 85%. All ten that measure over 300 µΩ cm came out at 0.4 to 0.7 of that. Only one of the 93 held nitrogen, and none was a boride or phosphide of an early transition metal.", "at_300_k_microohm_cm": 154.0, "at_other_broadenings_microohm_cm": {"0.05 eV": 161.0, "0.2 eV": 156.0, "0.4 eV": 175.0}, "notes_on_the_results": {"cautions": ["Among the checked alloys that were calculated at 100 to 200 µΩ cm, one constant did as well as this method (22%), so a small difference from another such alloy may not be real."]}}, "density_of_states": {"method": "Our sums over the same levels, in r²SCAN without spin, by our plane-wave PAW DFT code, each broadened by exp(−x²/s²) with s = 0.15 eV, and counting both spins.", "known_error": "It wasn't checked against measurements. A measured Sommerfeld coefficient is larger than the bare one, by the electrons' coupling to vibrations and spins.", "at_the_fermi_level_per_ev_and_atom": 1.1}, "notes_on_the_results": {"caution": ["Some or all of this alloy's cells have partly unmixed, into domains about as wide as a cell. So the values can depend on the cell's size, and needn't be a uniform glass's."]}, "run_times": ["r²SCAN ground state and Kubo–Greenwood sums in our DFT code (98 atoms): 620 s on 16 vCPUs (AMD EPYC)."]}